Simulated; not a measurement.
{"formula": "La6AgIn2", "space_group": "P-62m", "property": "orbital make-up of the electronic states", "method": {"name": "r²SCAN, with Löwdin's projections of the states", "program": "our DFT code", "known_error": "In our tests on 61 crystals, our DFT code and VASP agreed within 0.05 eV on a centre and 1 point on a share nine times in ten, but another choice of orbitals often changes a share by 10 to 60% of itself, and typically moves a centre by 0.1 eV, or by 0.3 for an early metal's d and 0.7 for a metal's p."}, "notes": ["Our DFT code projects the states on free atoms' orbitals, made orthogonal by Löwdin's method, and our own script averages over energy, so counts and shares are approximate.", "A shell's centre is the mean energy of the middle 80% of its filled states, over all its element's atoms, and its marks are the means around their 10% and 90% points. Its count includes its share of the bonds, so a formally empty shell has one too.", "Energies are from the Fermi level, and states are counted down to −12 eV, or −17 for La 5d, In 5s and In 5p. A shell may have gaps between its marks, so its centre is a mean and needn't be a level. Weight in a distant band can pull a mark far out, and the centre too.", "Densities of states are of both spins, and are converged to about 5%, except beside narrow peaks and in dips. Those at the Fermi level are averaged over about 0.1 eV, so beside a steep edge they take in its tail.", "The rest of the states lies in shells that aren't named, such as most elements' outer s, or in no orbital, as between the atoms. Most metals' empty p shells aren't projected on, so their neighbours' counts and shares take in part of that weight.", "The d shell of La is wide enough to take in part of the neighbours' states, so its weight in the filled states and at the Fermi level can be too high.", "The f shell of La is empty in the free atom, so its count is mixed in from other states, and its weight in the filled states and at the Fermi level depends much on the projection.", "These states are calculated without spin–orbit coupling, which would split In 5p.", "The remaining notes are on the crystal's structure and ground state.", "r²SCAN can give a metal moments that are too large, or that the real one lacks, and can choose the wrong order."], "caution": "The crystal's structure or ground state is in some doubt; see the notes after the results.", "structure": {"cell": {"a": 9.307, "c": 3.934}, "sites": [["La", "3f", 0.4006, 0, 0], ["La", "3g", 0.7368, 0, 0.5], ["Ag", "1a", 0, 0, 0], ["In", "2d", "1/3", "2/3", 0.5]], "relaxed_in": "r²SCAN", "starting_structure": "a calculated one from the Alexandria database"}, "values": {"filled_shells": {"La 5d": {"electrons_per_atom": 2.2, "centre_eV": -1.06, "lower_mark_eV": -3.8, "upper_mark_eV": -0.2}, "La 4f": {"electrons_per_atom": 0.1, "centre_eV": -0.69, "lower_mark_eV": -3.3, "upper_mark_eV": -0.1}, "Ag 4d": {"electrons_per_atom": 9.7, "centre_eV": -5.25, "lower_mark_eV": -5.4, "upper_mark_eV": -5.1}, "In 5s": {"electrons_per_atom": 1.2, "centre_eV": -5.16, "lower_mark_eV": -5.8, "upper_mark_eV": -3.7}, "In 5p": {"electrons_per_atom": 2.1, "centre_eV": -1.21, "lower_mark_eV": -2.3, "upper_mark_eV": -0.3}}, "states_at_the_fermi_level_per_eV_per_atom": 1.02, "mean_states_per_eV_per_atom_in_ranges_from_the_fermi_level": {"−1.5 to 0 eV": 1.06, "−0.3 to 0 eV": 1.34, "0 to 0.3 eV": 0.94, "0 to 1.5 eV": 1.35}, "shares_at_the_fermi_level_percent": {"La 5d": 68, "In 5p": 12, "La 4f": 7, "In 5s": 1, "the rest": 10}, "states_at_the_fermi_level_per_eV_per_atom_of_its_element": {"La 5d": 1.05, "La 4f": 0.11, "Ag 4d": 0.04, "In 5s": 0.046, "In 5p": 0.57}}, "ground_state": {"method": "r²SCAN", "program": "our DFT code", "energy_above_hull_meV_per_atom": 42, "magnetic_order": "ferrimagnetic", "kind_of_order_is_decided_in_this_method": false}, "notes_on_the_results": {"notes": ["Within 1.5 eV of the Fermi level the density of states, per eV and atom and averaged over about 0.1 eV, is highest (2.19) at +1.40 eV. Within 1.5 eV of the Fermi level it is lowest (0.73) at −1.35 eV.", "The remaining notes are on the crystal's structure and ground state.", "The magnetic order is undecided, since a rougher run with opposed spins, which are slight within the atomic spheres, ended near or below parallel spins and wasn't followed up.", "In its magnetic order, a distortion shifts atoms by up to 0.03 Å, which is averaged out in the structure that is given."]}, "run_times": {"this_property": ["Our DFT code, r²SCAN single point with density of states (9 atoms, 225 k-points, 1,088-point k-mesh for the density of states, spin-polarised): 7.1 min on 16 vCPUs (AMD EPYC)."]}}